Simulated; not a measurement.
{"formula": "CrTiAsO6", "space_group": "P-31c", "property": "a calculation that gave no result", "of": {"calculation": "magnetocrystalline anisotropy", "settings": {"functional": "r2SCAN", "self-consistent": false}}, "method": {"name": "magnetocrystalline anisotropy, for the crystal as relaxed in r²SCAN+U (U = 1 eV on Cr and 1.4 eV on Ti)", "program": "dft"}, "notes": ["The remaining notes are on the crystal's structure and ground state.", "In our tests on oxides, the gap in r²SCAN with a U missed measured ones by 0.5 eV on average, and was about as often too wide as too narrow.", "r²SCAN+U can choose the wrong magnetic order, or give one to a crystal that really has none."], "structure": {"cell": {"a": 4.88, "c": 8.569}, "sites": [["Cr", "2b", 0, 0, 0], ["Ti", "2c", "1/3", "2/3", 0.25], ["As", "2d", "2/3", "1/3", 0.25], ["O", "12i", 0.0183, 0.3558, 0.6316]], "relaxed_in": "r²SCAN+U (U = 1 eV on Cr and 1.4 eV on Ti)", "starting_structure": "a calculated one from the Alexandria database"}, "ground_state": {"method": "r²SCAN+U", "program": "dft", "energy_above_hull_meV_per_atom": 84, "magnetic_order": "antiferromagnetic"}, "notes_on_the_results": {"notes": ["The anisotropy is not settled, since the spins' response to spin–orbit coupling comes out unstable. An unstable response may be the method's fault, or the calculated collinear order may be no minimum."]}, "run_times": {"this_calculation": ["r²SCAN single point with force-theorem magnetic anisotropy, stopped by an error, 3 runs (36 atoms, 45 k-points, spin-polarised): 55 to 82 s each on 16 vCPUs (AMD EPYC), summing to 3.2 min."]}}